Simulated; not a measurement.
{"what": "The least recoil energy that knocks ZrF off a surface, as in sputtering and in the ion step of plasma atomic layer etching", "surface": "bare monoclinic ZrO₂(-111), then modified (O replaced by 2 F: 7 in the cell, or 5.3 per nm²)", "kick": "It's given to the group ZrF, led by its Zr, along the outward normal. All its atoms get the same velocity, whereas a real collision usually hits one. Of a recoil of the Zr alone, only 83% would be the motion of the group as a whole, so its threshold could be quite different.", "series": "Other records change the material, its ending, the modifier, its coverage, the kicked atoms or the angle.", "method": "Born–Oppenheimer molecular dynamics in plane-wave PAW DFT, with r²SCAN in VASP, a cutoff of 400 eV and no dipole correction. It has Γ alone, Gaussian smearing of 0.08 eV, whose free energy it follows, and the PAW files F, O and Zr_sv.", "search": "The kicked atoms are given one common velocity, and the rest start still, at 0 K. Velocity Verlet moves them on VASP's forces, with no thermostat and a time step that keeps each move under about 0.1 Å. As bonds stretch, the electrons are solved again from spin-polarised starts, and a lower state is taken. A trial near the threshold then goes back to about where that state became the lower. The energy that it still gains is added to the outward motion of the kicked atoms and their ligands. A trial ends once the leading atom has turned back, or has come clear, with whatever it carries, by 2.5 Å more than the covalent radii's sum and at least 4 Å, or by 0.8 Å less once it's over the whole slab and pulled by under 0.2 eV/Å. One that does neither in 1.6 ps or 700 steps, or that nears the slab's next image, counts as not leaving. One that is clear counts as leaving if it has energy to spare. That is its kinetic energy along the normal, less the binding that remains and the numerical drift of the total energy, of which a hot molecule, or one with atoms that weren't kicked, is charged only its rise's share. The binding comes from the slab and the fragment calculated apart, each neutral and as it stands. Kicks are tried until one that takes it off and one that doesn't lie within 6%. That assumes that a stronger kick never does less, which can fail where the atom runs into others or can take them with it. Where that seemed likely, a weaker kick was tried too.", "limits": "This is one site and one direction, and counts only the first flight. What leaves is taken to be neutral, and the electrons stay in their lowest state that was found. Their total spin is free to change, which a real flight may be too quick for, and would then cost more. There are no vibrations, which would spread the threshold, and no spin–orbit coupling, which would lower it for a heavy open-shell atom. It isn't the ion energy at which sputtering begins, since an ion passes on only part of its energy, and that has to be turned outwards.", "check_against_measurements": "Three thresholds in r²SCAN were checked against electron-beam damage. A threshold's largest part is the energy to free an atom, which was checked by 24 elements' cohesive energies, without zero-point or spin–orbit terms. In r²SCAN those are a mean of 0.36 eV (6%) off, and the differences between elements 0.51 eV (25%), of which 94% have the right sign. The three thresholds meet the marks that were set beforehand, and those differences miss theirs, of 20%. Neither check has a surface of this sort, so it's unchecked.", "slab": "Zr₃₆F₁₄O₆₅, over 133 Å². The slab was cut from the bulk crystal, with 3 trilayers, of which the lowest is held. Its back is bare and relaxed. The modified layer is the lowest, in r²SCAN+rVV10 in our DFT code, of those that learned potentials proposed after 14,206 trial structures. A plasma leaves a layer that is less ordered, and often thicker. Its lattice is r²SCAN+rVV10's, from our DFT code. Its free atoms were relaxed in r²SCAN in VASP, to a largest force of 0.04 eV/Å.", "threshold_in_r²SCAN": {"eV": 19.8, "between_eV": [18.79, 19.82], "found": "where the spare energy vanishes, by interpolation", "the_Zr_leaves_just_above_it_as": "ZrF₃O", "note": "After a kick of 18.79 eV, ZrF₃O comes clear, but too slowly along the normal to get away. It then still has 1.1 eV of sideways motion, and wasn't followed further, so it might bounce off, and a kick under this threshold remove it in the end."}, "doubts": ["Some of these results are doubtful; see the notes after them."], "the_kicked_atoms": {"about": "In r²SCAN, before the kick. Bonds are judged by distance, up to 1.25 times the covalent radii's sum, but none is counted between a compound's cations, and only one for an H on a non-metal. Bader's charges scatter by about 0.1 e between like atoms.", "kicked_mass_Da": 110.2, "depth_of_the_Zr_under_the_highest_atom_Å": 1.93, "bonds_to_the_rest_Å": {"Zr–O": [2.1, 2.13, 2.33], "Zr–F": [2.18, 2.23, 2.34, 2.48]}, "bonds_within_the_group_Å": {"Zr–F": [1.89]}, "Bader_charges_e": {"the_kicked_Zr": 2.78, "the_whole_group": 2.13, "mean_of_the_atoms_that_hold_it": {"F": -0.77, "O": -1.3}}, "the_slab's_gap_on_these_k_points_eV": 4.11}, "frozen_removal_energy": {"about": "The energy to take the kicked atoms far away with every atom frozen, theirs and the slab's, as single points on the r²SCAN structure. The slab and the free atoms are each neutral, and each the lowest that a few starting spins led to. The other methods start from r²SCAN's electronic states, and only rVV10 has long-range dispersion. Nothing relaxes, so it's more than a desorption energy.", "eV": {"r²SCAN": 20.46, "r²SCAN+rVV10": 20.81, "PBEsol": 20.12, "RPBE": 18.12, "HSE06": 20.59}, "the_methods": "agree that it costs energy", "spread_eV": 2.69, "spread_%_of_r²SCAN's": 13.1, "moments_in_r²SCAN_μB": {"free ZrF": 3, "the slab that is left": 2.94}}, "trials_in_r²SCAN": [{"kick_eV": 15.97, "outcome": "the Zr turned back", "after_fs": 298, "steps_calculated": 125, "highest_rise_of_the_group's_centre_Å": 3.92, "drift_of_the_total_energy_%_of_the_kick": 4.2}, {"kick_eV": 18.79, "outcome": "ZrF₃O comes clear, but would fall back", "after_fs": 218, "steps_calculated": 102, "highest_rise_of_the_group's_centre_Å": 5.01, "kinetic_energy_along_the_normal_eV": 1.25, "binding_that_remains_eV": 2.37, "spare_eV": -1.4, "drift_of_the_total_energy_%_of_the_kick": 2.8}, {"kick_eV": 19.82, "outcome": "ZrF₃O leaves", "after_fs": 199, "steps_calculated": 99, "highest_rise_of_the_group's_centre_Å": 5.2, "kinetic_energy_along_the_normal_eV": 2.09, "binding_that_remains_eV": 1.76, "spare_eV": 0.04, "drift_of_the_total_energy_%_of_the_kick": 2.5}, {"kick_eV": 20.91, "outcome": "ZrF₃O leaves", "after_fs": 190, "steps_calculated": 98, "highest_rise_of_the_group's_centre_Å": 5.34, "kinetic_energy_along_the_normal_eV": 2.97, "binding_that_remains_eV": 1.26, "spare_eV": 1.36, "drift_of_the_total_energy_%_of_the_kick": 2.8}, {"kick_eV": 24.86, "outcome": "ZrF₃O leaves", "after_fs": 143, "steps_calculated": 95, "highest_rise_of_the_group's_centre_Å": 4.8, "kinetic_energy_along_the_normal_eV": 5.43, "binding_that_remains_eV": 0.49, "spare_eV": 4.67, "gained_by_changes_of_spin_state_eV": 0.03, "drift_of_the_total_energy_%_of_the_kick": 1.9}, {"kick_eV": 28.94, "outcome": "ZrF₃ leaves", "after_fs": 154, "steps_calculated": 121, "highest_rise_of_the_group's_centre_Å": 5.71, "kinetic_energy_along_the_normal_eV": 6.47, "binding_that_remains_eV": 0.49, "spare_eV": 5.83, "gained_by_changes_of_spin_state_eV": 0.05, "drift_of_the_total_energy_%_of_the_kick": 1.0}], "the_slowest_flight_that_left": {"about": "In r²SCAN, after the kick of 19.82 eV. The rise, the kinetic energy and the pull are along the normal, for the centre of mass of the kicked atoms with any ligands that hung on them, less any that have broken away. Their moment is that within the PAW spheres, which hold only part of it.", "columns": ["fs", "rise_Å", "kinetic_energy_eV", "the_cell's_potential_energy_eV", "pull_back_eV_per_Å", "moment_μB"], "rows": [[9.0, 0.53, 18.87, 0.93, 3.3, 0.0], [18.61, 1.06, 16.41, 2.73, 5.87, 0.0], [28.97, 1.59, 12.8, 4.96, 7.82, 0.0], [38.56, 2.01, 9.28, 7.18, 8.81, 0.0], [53.86, 2.53, 4.73, 8.53, 7.34, 0.0], [72.89, 3.02, 3.37, 9.5, 1.45, 0.0], [97.02, 3.5, 1.48, 11.37, 1.82, 0.0], [132.46, 4.02, 1.22, 12.34, -0.12, 0.0], [163.28, 4.55, 2.44, 12.47, -0.63, 0.0], [186.98, 5.01, 1.62, 12.14, 3.73, 0.0]], "hardest_pull_eV_per_Å": 8.98, "at_a_rise_of_Å": 2.25, "as_ZrF₃O_comes_clear": {"angle_from_the_normal_deg": 32, "kinetic_energy_of_its_sideways_motion_eV": 0.83, "kinetic_energy_of_its_rotation_and_vibration_eV": 2.95, "kinetic_energy_of_the_slab_eV": 2.25, "largest_move_of_an_atom_of_the_slab_Å": 1.29}}, "tests_of_the_method": {"The frozen removal energy in r²SCAN on a shifted 2×2 mesh": {"eV": 20.46, "difference_eV": 0.01, "difference_%": 0.0}}, "structure": {"about": "In Å, with atoms counted from 0.", "cell": [[11.97, 0.0, 0.0], [-4.981, 11.115, 0.0], [0.0, 0.0, 24.2]], "symbols": ["O", "O", "O", "O", "O", "O", "O", "O", "O", "Zr", "Zr", "Zr", "O", "O", "O", "Zr", "Zr", "Zr", "Zr", "Zr", "Zr", "O", "O", "O", "Zr", "Zr", "Zr", "O", "O", "O", "O", "O", "O", "O", "O", "O", "O", "O", "O", "Zr", "O", "Zr", "Zr", "O", "Zr", "O", "O", "O", "O", "O", "Zr", "O", "Zr", "Zr", "O", "Zr", "O", "O", "O", "O", "Zr", "O", "Zr", "Zr", "O", "Zr", "O", "O", "O", "O", "O", "Zr", "O", "Zr", "Zr", "O", "Zr", "O", "O", "O", "O", "Zr", "O", "Zr", "Zr", "O", "Zr", "O", "O", "O", "O", "O", "Zr", "O", "Zr", "Zr", "O", "Zr", "O", "O", "F", "F", "O", "F", "F", "F", "F", "F", "F", "F", "F", "F", "F", "F", "F"], "positions": [[-3.298, 10.642, 2.0], [2.352, 6.937, 2.0], [8.003, 3.232, 2.0], [5.032, 4.147, 2.446], [10.682, 0.442, 2.446], [-0.619, 7.852, 2.446], [4.436, 0.532, 2.537], [5.106, 7.942, 2.537], [-1.214, 4.237, 2.537], [-1.773, 9.757, 2.899], [3.877, 6.052, 2.899], [9.528, 2.347, 2.899], [2.582, 4.364, 2.926], [8.232, 0.659, 2.926], [-3.069, 8.069, 2.926], [3.832, 2.599, 3.155], [4.501, 10.009, 3.155], [-1.819, 6.304, 3.155], [0.657, 3.833, 3.431], [6.307, 0.128, 3.431], [6.976, 7.538, 3.431], [1.8, 2.027, 3.142], [2.47, 9.437, 3.142], [8.12, 5.732, 3.142], [0.589, 0.353, 3.428], [1.258, 7.762, 3.428], [6.909, 4.058, 3.428], [5.876, 2.143, 3.948], [6.546, 9.553, 3.948], [0.226, 5.848, 3.948], [0.108, 9.667, 4.149], [5.758, 5.962, 4.149], [-0.562, 2.257, 4.149], [-2.708, 10.508, 4.498], [2.943, 6.803, 4.498], [8.593, 3.098, 4.498], [3.753, 2.954, 5.15], [1.054, 3.915, 5.529], [0.244, 0.325, 5.733], [5.529, 2.092, 6.085], [4.262, 0.445, 6.22], [0.375, 9.723, 6.24], [-2.69, 11.005, 6.533], [-1.531, 9.136, 6.622], [2.833, 3.835, 6.836], [1.719, 1.901, 7.144], [1.642, 5.689, 7.347], [4.485, 2.876, 7.659], [-2.321, 11.052, 8.636], [2.408, 3.758, 9.004], [1.529, 1.72, 9.3], [0.158, 0.202, 9.221], [1.963, 5.797, 9.479], [4.548, 3.206, 9.829], [5.758, 1.466, 10.002], [-0.777, 10.967, 10.411], [3.24, 1.698, 10.364], [9.414, -0.702, 5.139], [6.698, 0.212, 5.528], [5.9, -3.39, 5.734], [11.169, -1.623, 6.081], [9.872, -3.238, 6.143], [6.026, 6.02, 6.299], [2.957, 7.294, 6.488], [4.079, 5.442, 6.585], [8.488, 0.141, 6.816], [7.349, -1.776, 7.133], [7.322, 1.984, 7.335], [10.105, -0.882, 7.65], [3.299, 7.393, 8.587], [8.139, 0.089, 9.006], [7.228, -1.926, 9.266], [5.873, -3.493, 9.454], [7.607, 2.124, 9.493], [10.252, -0.432, 9.816], [11.441, -2.223, 9.943], [5.021, 7.338, 9.875], [8.956, -2.037, 10.304], [15.078, -4.445, 5.139], [12.335, -3.498, 5.519], [11.548, -7.099, 5.766], [16.843, -5.345, 6.058], [15.56, -6.951, 6.201], [11.691, 2.299, 6.254], [8.619, 3.59, 6.538], [9.78, 1.738, 6.659], [14.087, -3.545, 6.754], [13.083, -5.513, 7.083], [12.968, -1.709, 7.276], [15.832, -4.491, 7.646], [8.95, 3.747, 8.681], [13.754, -3.613, 8.857], [12.776, -5.617, 9.223], [11.481, -7.217, 9.374], [13.361, -1.596, 9.461], [15.81, -4.059, 9.612], [17.018, -5.862, 10.012], [10.544, 3.77, 10.373], [14.507, -5.509, 10.381], [15.411, -2.132, 10.142], [6.556, 6.265, 10.834], [-0.225, 2.952, 8.367], [11.118, -4.466, 8.31], [0.398, 10.244, 8.424], [-0.71, 11.015, 12.3], [1.144, 9.987, 10.804], [10.338, -0.017, 11.691], [10.646, 3.879, 12.257], [12.324, 2.576, 10.767], [-3.086, 10.715, 11.063], [8.44, 3.059, 11.113], [3.067, 6.629, 11.036], [4.253, 5.308, 9.463], [4.51, 3.895, 11.63], [9.924, 1.717, 9.776]], "held_atoms": [0, 1, 2, 3, 4, 5, 6, 7, 8, 9, 10, 11, 12, 13, 14, 15, 16, 17, 18, 19, 20, 21, 22, 23, 24, 25, 26, 27, 28, 29, 30, 31, 32, 33, 34, 35], "kicked_atoms": [97, 107], "direction_of_the_kick": [0, 0, 1], "moves_of_over_0.2_Å_by_the_end_of_the_trial_at_19.82_eV": {"Zr 42": [0.04, -0.24, 0.07], "O 51": [-0.01, 0.03, 0.36], "Zr 52": [0.08, -0.08, 0.19], "Zr 53": [-0.17, -0.08, 0.25], "O 56": [-0.14, -0.21, 0.1], "O 72": [0.19, -0.06, 0.42], "Zr 76": [-0.09, 0.12, 0.19], "O 77": [-0.04, 0.14, 0.15], "O 82": [0.06, -0.03, 0.31], "Zr 86": [0.17, -0.18, 0.28], "O 88": [0.08, -0.25, 0.23], "O 89": [0.21, 0.2, 0.27], "O 90": [-0.43, -0.07, 0.04], "O 91": [0.06, -0.46, 0.39], "Zr 92": [-0.3, -0.07, 0.06], "O 93": [-0.16, -0.09, 0.56], "Zr 94": [0.04, -0.19, 0.29], "Zr 95": [0.36, -0.14, 0.36], "O 96": [0.23, -0.03, 0.24], "Zr 97": [-0.52, 1.19, 5.38], "O 98": [-0.12, -0.91, 3.67], "F 101": [0.13, -0.34, 0.05], "F 104": [0.18, 0.14, 0.07], "F 105": [0.2, 0.18, -0.11], "F 106": [0.34, -0.5, 0.16], "F 107": [-0.43, 2.94, 4.3], "F 108": [-0.51, 1.55, 4.9], "F 109": [-0.09, -0.33, 0.29], "F 110": [0.05, 1.24, 5.36], "F 112": [0.05, -0.02, 0.22], "F 113": [-0.73, -0.14, 0.19], "F 114": [-0.88, -0.33, 0.88]}}, "notes_on_the_results": {"doubts": ["At 19.82 eV, ZrF₃O came clear with no moment, though it has an odd number of electrons when neutral. So it's probably an ion there, and the binding that remains, 1.76 eV (9% of the kick), includes the cost of making it neutral. As an ion, it may leave after a weaker kick."]}, "run_times": ["r²SCAN relaxation in VASP (115 atoms): 1,071 s on 32 vCPUs (AMD EPYC).", "single point in VASP (r²SCAN), 9 runs (110 to 115 atoms): 123 to 2,347 s each on 32 vCPUs (AMD EPYC, Intel Xeon).", "single points of a free atom or molecule in VASP, in several spin states (r²SCAN), 6 runs (2 to 5 atoms): 277 to 1,939 s each on 16 vCPUs (AMD EPYC, Intel Xeon).", "a leg of a r²SCAN trajectory in VASP, 24 runs (115 atoms): 1,208 to 8,360 s each on 32 vCPUs (AMD EPYC, Intel Xeon).", "single points in VASP (r²SCAN, r²SCAN+rVV10, PBEsol, RPBE), 2 runs (113 to 115 atoms): 296 to 761 s each on 32 vCPUs (AMD EPYC, Intel Xeon).", "single points of a free atom or molecule in VASP, in several spin states (r²SCAN, r²SCAN+rVV10, PBEsol, RPBE) (2 atoms): 351 s on 16 vCPUs (AMD EPYC).", "r²SCAN single point in VASP, with Bader's charges by critic2 (115 atoms): 166 s on 32 vCPUs (AMD EPYC).", "single points in VASP (r²SCAN, HSE06), 2 runs (113 to 115 atoms): 1,551 to 2,774 s each on 32 vCPUs (AMD EPYC, Intel Xeon).", "single points of a free atom or molecule in VASP, in several spin states (r²SCAN, HSE06) (2 atoms): 433 s on 16 vCPUs (AMD EPYC)."]}